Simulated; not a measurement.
{"formula": "KCo2ScCl8", "space_group": "C2/m", "property": "electric field gradients and quadrupole couplings", "method": {"name": "r²SCAN+U+rVV10 (U = 2.3 eV on Co)", "program": "dft", "known_error": "In our tests on 74 crystals, none a known magnet or with a U, 83 quadrupole couplings lay typically 10% from the measured ones, but small ones can be far off, and in four salts with nearly degenerate d orbitals Fe's Mössbauer splittings were mostly 1.6 to 3 times too large."}, "notes": ["The gradients are for atoms at rest. Vzz is the tensor's principal value of largest size. A coupling is the size of eQVzz/h, for the isotope's tabulated quadrupole moment Q (Stone, IAEA, INDC(NDS)-0833, 2021). A site's number counts its element's sites in the structure's order.", "The gradients are those of the magnetic state, whose order, uneven filling of the orbitals or slight distortion can give a site a gradient or an asymmetry that the structure's symmetry forbids. Where it makes a site's atoms differ, the largest is given. An NQR line leaves out the hyperfine field of that order, which would split it.", "The remaining notes are on the crystal's structure and ground state.", "In our tests on five chlorides and bromides, the gap in r²SCAN with a U was up to 1.5 eV too narrow.", "r²SCAN+U+rVV10 can choose the wrong magnetic order, or give one to a crystal that really has none."], "caution": "The crystal's structure or ground state is in some doubt; see the notes after the results.", "structure": {"cell": {"a": 10.017, "b": 7.112, "c": 8.871, "beta": 97.28}, "sites": [["K", "2a", 0, 0, 0], ["Co", "4i", 0.3872, 0, 0.7198], ["Sc", "2c", 0, 0, 0.5], ["Cl", "4i", 0.2452, 0, 0.4947], ["Cl", "4i", 0.3104, 0, 0.9417], ["Cl", "8j", 0.0274, 0.243, 0.7056]], "relaxed_in": "r²SCAN+U+rVV10 (U = 2.3 eV on Co)", "starting_structure": "a calculated one from the Alexandria database"}, "values": {"sites": {"K": {"Vzz_1e21_V_per_m2": -1.64, "asymmetry": 0.1, "isotope": "39K", "quadrupole_coupling_size_MHz": 2.39, "highest_NQR_line_MHz": 1.2}, "Co": {"Vzz_1e21_V_per_m2": 1.67, "asymmetry": 0.18, "isotope": "59Co", "quadrupole_coupling_size_MHz": 16.9, "highest_NQR_line_MHz": 3.62}, "Sc": {"Vzz_1e21_V_per_m2": -1.15, "asymmetry": 0.17, "isotope": "45Sc", "quadrupole_coupling_size_MHz": 6.09, "highest_NQR_line_MHz": 1.3}, "Cl1": {"Vzz_1e21_V_per_m2": 9.43, "asymmetry": 0.78, "Vzz_axis": "at 17° to its shortest bond (to Co)", "isotope": "35Cl", "quadrupole_coupling_size_MHz": 18.6, "highest_NQR_line_MHz": 10.2}, "Cl2": {"Vzz_1e21_V_per_m2": 11.1, "asymmetry": 0.06, "Vzz_axis": "towards a neighbouring Co", "isotope": "35Cl", "quadrupole_coupling_size_MHz": 22.0, "highest_NQR_line_MHz": 11.0}, "Cl3": {"Vzz_1e21_V_per_m2": 9.11, "asymmetry": 0.44, "Vzz_axis": "at 19° to its shortest bond (to Co)", "isotope": "35Cl", "quadrupole_coupling_size_MHz": 18.0, "highest_NQR_line_MHz": 9.28}}}, "ground_state": {"method": "r²SCAN+U+rVV10", "program": "dft", "energy_above_hull_meV_per_atom": 77, "magnetic_order": "antiferromagnetic"}, "notes_on_the_results": {"notes": ["By Löwdin's projections, Cl1's p orbital along the axis of Vzz holds 1.76 electrons, and the two across it 1.89 each on average; Cl2's p orbital along the axis of Vzz holds 1.76 electrons, and the two across it 1.95 each on average; Cl3's p orbital along the axis of Vzz holds 1.76 electrons, and the two across it 1.90 each on average. These counts move charge from anions to cations, so they compare only between sites with like neighbours, and to about 0.03 electron. In our tests an imbalance of under 0.2 electron followed the gradient poorly.", "The remaining notes are on the crystal's structure and ground state.", "The electrons with a U may settle in several states, and this is the lowest that a search found in this cell."]}, "run_times": {"this_property": ["r²SCAN+U+rVV10 single point with electric field gradients (24 atoms, 72 k-points, spin-polarised): 68 s on 16 vCPUs (Intel Xeon).", "r²SCAN+U+rVV10 single point (24 atoms, 72 k-points, spin-polarised): 91 s on 16 vCPUs (Intel Xeon).", "Together these used 42 vCPU-minutes."]}}